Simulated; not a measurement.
{"material": "amorphous SiO₂/largely crystalline HfO₂ with an oxide layer of Mg", "family": "dipole layers between amorphous silica and largely crystalline hafnia", "design": {"dopant": "Mg", "codopant": null, "share": 50}, "added_cations_1e14_per_cm2": {"Mg": 7.26}, "method": "Learned potentials made this structure. NEP89 quenched the two films, and PET-MAD relaxed them, and then, with every mass set to 25 u, melted the middle of the stack at 5000 K, held it at 3200 K for 4.5 ps, cooled it to 1400 K in 9 ps and then to 100 K, and relaxed it. r²SCAN at 500 eV (PAW, Γ point, dipole correction) then relaxed it for up to 12 steps, towards 0.12 eV/Å. Atoms tagged 0 stayed where the potentials put them, and those tagged 2 moved as one body. A threshold shift is the vacuum step of a blank, which is the same stack with a layer of HfO₂, less this stack's.", "check_against_measurements": "This method missed its check: for six elements, differences between mean shifts were 0.32 V off, where 0.25 was allowed and predicting no change gives 0.44. That supports a large change's direction, and not its size. The other quantities are unchecked.", "limits": "There is no silicon channel, gate metal or fixed charge, and the layer was put at the interface by hand. The potentials have no explicit long-range electrostatics. PET-MAD's energies favour large dipoles more than r²SCAN's do, so it probably exaggerates differences between layers. The slab's free faces can set its gap.", "note": "This is one small glass. Its step scatters by about 0.8 V from glass to glass, so only the mean of many is a prediction. A state's shares are as the DFT code divides it among the atoms, and another division would give other shares.", "caution": "Some of these results are doubtful; see the notes after them.", "zero_of_the_shifts": "The blank only adds HfO₂ to HfO₂, which should shift nothing, yet its vacuum step lies 0.26 ± 0.05 V from that of the stack with no layer, for an unknown cause. So the zero of these shifts is unsure by about that much, and those from the blank were mostly more negative than the measured ones.", "threshold_shift_of_all_cells_V": {"mean": -0.404, "standard_error": 0.085, "cells": 128, "mean_from_the_stack_with_no_layer": -0.139}, "r2SCAN": {"vacuum_step_hafnia_less_silica_eV": -1.167, "slab_gap_eV": 3.904, "highest_filled_state_shares": {"O": 0.95, "Si": 0.02, "Hf": 0.0, "Mg": 0.02}, "lowest_empty_state_shares": {"O": 0.4, "Si": 0.0, "Hf": 0.6, "Mg": 0.0}, "threshold_shift_V": -0.383, "largest_force_left_eV_per_angstrom": 0.239, "dopants": {"Mg": {"effective_coordination_number": 4.28, "oxygen_bond_angstrom": 2.025, "share_of_its_oxygens_on_Si": 0.6, "share_of_its_oxygens_on_Hf": 0.52}}, "Si_O_Si_bridges": 42, "oxygens_on_one_Si": 12, "O_O_bonds": 0}, "structure_from_the_learned_potentials": {"cell_angstrom": [10.5, 10.5, 28.0], "elements": "O O Si O O O O O O O Si O O O Si Si O O Si Si O O Si Si O O Si O Si Si O Si Si Si Si Si O Si Si O Si O Si O O O O O Si O O O O O O Si O O O O O O O Si O O Si O O O O O Hf O O Hf O O O O O Hf Hf Hf O Hf O O O O Hf O O O Hf O O Hf Hf O O O O O O O Hf O O O Hf Hf Hf O O O O O O O O Hf O O O Hf Hf Hf O Hf O Hf O O Hf O O O O Hf Hf Hf O O O Mg Mg O Mg Mg Mg Mg Mg O O O O Mg O O", "tags": "0101110100101101000010010111110001110000000001010000111101111101111110002112122122111122222122111122112112122111211221212211211212222112112212211111111111111111", "positions_angstrom": [[8.918, 8.432, 8.414], [1.771, 8.268, 11.8], [9.775, 1.052, 7.18], [7.887, 10.261, 10.164], [7.427, 7.861, 10.726], [3.504, 0.032, 12.56], [4.837, 8.443, 8.012], [2.015, 5.159, 12.501], [6.283, 1.078, 8.628], [0.777, 1.049, 6.593], [6.57, 7.994, 12.133], [5.702, 6.305, 5.583], [0.903, 0.216, 10.983], [4.85, 6.573, 10.015], [7.134, 6.383, 6.456], [7.672, 1.953, 13.91], [3.78, 4.45, 5.329], [2.109, 9.531, 5.468], [1.842, 8.138, 6.309], [5.511, 2.351, 7.982], [7.167, 8.633, 13.437], [2.535, 3.349, 7.282], [4.111, 5.93, 5.979], [7.86, 3.84, 10.358], [6.579, 3.515, 7.759], [9.857, 8.647, 10.868], [0.496, 1.416, 10.004], [4.47, 4.518, 11.803], [0.562, 9.285, 11.755], [8.548, 8.785, 9.973], [4.159, 5.885, 7.603], [8.142, 3.76, 7.481], [2.794, 3.078, 8.851], [0.219, 3.713, 15.292], [2.845, 4.084, 11.707], [9.736, 3.166, 12.361], [8.94, 2.442, 6.881], [2.239, 0.499, 6.166], [9.228, 8.556, 6.823], [8.087, 7.658, 6.054], [5.133, 6.892, 8.446], [8.111, 5.044, 6.456], [3.501, 2.99, 6.018], [4.367, 2.756, 9.051], [4.866, 2.257, 6.508], [0.052, 2.648, 11.043], [2.849, 6.98, 5.66], [6.579, 4.756, 10.311], [3.508, 9.333, 8.341], [3.264, 0.193, 7.447], [6.653, 6.576, 7.998], [2.259, 8.384, 7.878], [5.423, 0.573, 11.009], [2.88, 2.59, 12.371], [8.93, 1.874, 12.855], [4.265, 9.875, 11.323], [0.204, 7.961, 6.366], [2.52, 4.134, 10.065], [7.401, 2.312, 10.602], [6.288, 6.325, 12.368], [5.085, 8.564, 11.776], [7.339, 3.527, 14.142], [8.663, 4.085, 8.992], [6.772, 0.89, 10.145], [3.517, 9.69, 9.903], [8.699, 4.311, 11.711], [5.466, 5.556, 11.117], [1.818, 1.85, 9.216], [10.208, 3.973, 13.712], [9.102, 10.183, 6.571], [2.8, 1.732, 5.235], [9.939, 0.973, 8.8], [10.335, 8.034, 22.338], [5.103, 7.866, 19.04], [6.737, 2.45, 16.989], [6.835, 2.786, 22.34], [1.536, 5.06, 19.088], [1.588, 4.079, 22.712], [3.335, 1.311, 20.951], [6.669, 5.086, 17.271], [10.333, 9.285, 20.754], [3.335, 2.784, 22.338], [5.075, 1.038, 17.231], [10.391, 9.23, 18.537], [3.249, 10.411, 17.298], [8.579, 6.761, 17.004], [8.585, 1.64, 22.765], [3.335, 6.562, 20.953], [6.836, 6.561, 20.952], [8.584, 9.329, 22.712], [8.585, 5.448, 21.24], [10.366, 0.244, 17.06], [10.336, 6.563, 20.949], [1.584, 1.638, 22.763], [1.793, 1.249, 16.707], [1.942, 10.48, 15.118], [6.998, 10.403, 17.186], [10.324, 3.918, 18.624], [3.335, 8.035, 22.34], [5.085, 1.638, 22.764], [1.566, 10.322, 19.182], [8.656, 0.047, 19.083], [10.334, 1.312, 20.952], [3.522, 2.412, 16.844], [10.247, 7.93, 16.589], [5.086, 6.888, 22.764], [5.128, 6.476, 17.608], [6.834, 9.284, 20.756], [10.334, 4.036, 20.758], [3.401, 5.324, 17.129], [6.88, 9.055, 18.66], [8.514, 1.256, 17.289], [6.836, 8.034, 22.339], [9.539, 3.249, 16.403], [8.168, 1.043, 15.176], [5.081, 4.079, 22.713], [8.582, 4.081, 22.714], [1.962, 7.65, 14.925], [6.835, 1.312, 20.953], [4.933, 2.606, 18.879], [8.587, 6.888, 22.765], [5.085, 0.198, 21.24], [3.7, 7.831, 16.872], [1.378, 2.664, 18.212], [3.335, 4.035, 20.754], [3.202, 3.778, 18.475], [6.588, 3.643, 18.7], [1.584, 0.199, 21.237], [5.025, 5.136, 19.161], [5.085, 5.449, 21.24], [5.084, 9.329, 22.713], [8.584, 0.2, 21.239], [6.835, 4.034, 20.757], [6.75, 7.681, 17.042], [3.299, 9.029, 18.704], [1.583, 9.329, 22.71], [8.57, 2.768, 18.787], [9.073, 5.454, 18.481], [3.335, 9.283, 20.755], [10.335, 2.785, 22.34], [1.84, 6.697, 16.697], [1.584, 5.449, 21.24], [1.584, 6.888, 22.765], [8.675, 8.064, 18.716], [5.134, 10.409, 19.032], [0.475, 9.142, 15.036], [7.825, 5.309, 13.463], [1.587, 7.895, 18.373], [1.81, 0.855, 13.322], [1.976, 6.923, 13.074], [3.46, 9.311, 15.487], [6.698, 10.107, 14.66], [7.67, 4.044, 15.956], [8.346, 5.832, 15.257], [6.346, 1.225, 13.396], [1.202, 2.447, 15.133], [5.017, 10.469, 15.514], [4.632, 1.698, 12.638], [0.205, 9.826, 13.235], [0.782, 5.054, 16.03]]}, "structure_after_r2SCAN": {"cell_angstrom": [10.5, 10.5, 28.0], "elements": "O O Si O O O O O O O Si O O O Si Si O O Si Si O O Si Si O O Si O Si Si O Si Si Si Si Si O Si Si O Si O Si O O O O O Si O O O O O O Si O O O O O O O Si O O Si O O O O O Hf O O Hf O O O O O Hf Hf Hf O Hf O O O O Hf O O O Hf O O Hf Hf O O O O O O O Hf O O O Hf Hf Hf O O O O O O O O Hf O O O Hf Hf Hf O Hf O Hf O O Hf O O O O Hf Hf Hf O O O Mg Mg O Mg Mg Mg Mg Mg O O O O Mg O O", "tags": "0101110100101101000010010111110001110000000001010000111101111101111110002112122122111122222122111122112112122111211221212211211212222112112212211111111111111111", "positions_angstrom": [[8.918, 8.432, 8.414], [1.733, 8.228, 11.643], [9.775, 1.052, 7.18], [7.8, 10.238, 10.179], [7.435, 7.815, 10.702], [3.448, -0.156, 12.625], [4.837, 8.443, 8.012], [1.866, 4.955, 12.425], [6.283, 1.078, 8.628], [0.777, 1.049, 6.593], [6.568, 7.985, 12.094], [5.702, 6.305, 5.583], [0.92, 0.252, 10.96], [4.833, 6.577, 10.004], [7.134, 6.383, 6.456], [7.826, 1.908, 13.488], [3.78, 4.45, 5.329], [2.109, 9.531, 5.468], [1.842, 8.138, 6.309], [5.511, 2.351, 7.982], [7.168, 8.603, 13.407], [2.535, 3.349, 7.282], [4.111, 5.93, 5.979], [7.806, 3.818, 10.308], [6.579, 3.515, 7.759], [9.843, 8.655, 10.771], [0.547, 1.426, 9.936], [4.379, 4.629, 11.86], [0.545, 9.274, 11.641], [8.501, 8.794, 9.946], [4.159, 5.885, 7.603], [8.142, 3.76, 7.481], [2.794, 3.078, 8.851], [0.197, 3.643, 15.067], [2.858, 3.968, 11.7], [9.885, 3.271, 12.144], [8.94, 2.442, 6.881], [2.239, 0.499, 6.166], [9.228, 8.556, 6.823], [8.087, 7.658, 6.054], [5.133, 6.892, 8.446], [8.111, 5.044, 6.456], [3.501, 2.99, 6.018], [4.367, 2.756, 9.051], [4.866, 2.257, 6.508], [0.223, 2.767, 10.857], [2.849, 6.98, 5.66], [6.505, 4.707, 10.33], [3.508, 9.333, 8.341], [3.264, 0.193, 7.447], [6.653, 6.576, 7.998], [2.259, 8.384, 7.878], [5.274, 0.557, 10.924], [2.986, 2.481, 12.361], [9.183, 1.899, 12.581], [4.212, 9.839, 11.302], [0.204, 7.961, 6.366], [2.531, 4.106, 10.063], [7.374, 2.301, 10.582], [6.278, 6.327, 12.328], [5.095, 8.557, 11.738], [7.352, 3.46, 13.688], [8.663, 4.085, 8.992], [6.686, 0.881, 10.18], [3.433, 9.625, 9.908], [8.779, 4.36, 11.535], [5.416, 5.56, 11.115], [1.88, 1.789, 9.147], [10.222, 4.045, 13.544], [9.102, 10.183, 6.571], [2.8, 1.732, 5.235], [9.939, 0.973, 8.8], [10.311, 8.153, 21.815], [5.062, 7.959, 18.508], [6.752, 2.535, 16.552], [6.811, 2.905, 21.817], [1.497, 5.23, 18.55], [1.564, 4.198, 22.189], [3.311, 1.43, 20.428], [6.623, 5.178, 16.696], [10.309, 9.404, 20.231], [3.311, 2.904, 21.815], [5.07, 1.249, 16.845], [10.308, 9.194, 18.085], [3.426, 10.441, 16.808], [8.438, 6.718, 16.668], [8.561, 1.759, 22.242], [3.311, 6.68, 20.43], [6.812, 6.68, 20.429], [8.559, 9.448, 22.189], [8.561, 5.567, 20.716], [10.259, 0.171, 16.636], [10.312, 6.682, 20.426], [1.56, 1.757, 22.24], [1.751, 1.126, 16.567], [1.839, 10.398, 14.939], [6.892, 10.444, 16.62], [10.297, 4.017, 18.09], [3.311, 8.154, 21.816], [5.061, 1.758, 22.241], [1.562, 10.483, 18.544], [8.547, 0.073, 18.585], [10.31, 1.431, 20.429], [3.399, 2.446, 16.527], [10.169, 7.846, 16.344], [5.062, 7.008, 22.241], [5.08, 6.553, 17.062], [6.81, 9.403, 20.233], [10.31, 4.155, 20.235], [3.395, 5.346, 16.633], [6.823, 9.144, 18.163], [8.498, 1.303, 16.879], [6.812, 8.152, 21.816], [9.443, 3.206, 16.079], [8.275, 1.095, 14.823], [5.057, 4.198, 22.19], [8.558, 4.2, 22.191], [1.661, 7.42, 14.598], [6.811, 1.43, 20.429], [4.984, 2.76, 18.392], [8.563, 7.007, 22.242], [5.061, 0.317, 20.716], [3.644, 7.894, 16.319], [1.32, 2.719, 17.925], [3.311, 4.154, 20.231], [3.176, 3.862, 18.033], [6.673, 3.805, 18.213], [1.56, 0.318, 20.714], [5.027, 5.271, 18.642], [5.061, 5.568, 20.717], [5.06, 9.448, 22.19], [8.56, 0.319, 20.716], [6.811, 4.153, 20.233], [6.71, 7.759, 16.537], [3.318, 9.076, 18.199], [1.559, 9.448, 22.187], [8.565, 2.792, 18.375], [8.756, 5.418, 18.267], [3.311, 9.402, 20.232], [10.311, 2.904, 21.817], [1.78, 6.668, 16.399], [1.56, 5.568, 20.717], [1.56, 7.007, 22.241], [8.568, 8.091, 18.314], [5.157, 10.542, 18.581], [0.402, 9.05, 14.811], [7.911, 5.312, 13.136], [1.596, 7.986, 17.988], [1.68, 0.882, 13.198], [1.811, 6.768, 12.793], [3.556, 9.555, 14.912], [6.783, 10.202, 14.484], [7.634, 4.02, 15.478], [8.443, 5.793, 14.913], [6.628, 1.045, 12.912], [1.14, 2.361, 14.923], [4.96, 11.017, 14.884], [4.672, 1.439, 13.022], [0.109, 9.794, 13.089], [0.66, 4.906, 16.022]]}, "notes_on_the_results": {"known_limit": "The melt's height was fixed by an assumed volume for each oxide, mostly near its crystal's, so the added thickness largely repeats that input, and says little about which volumes suit a glass. Also, the blank's own HfO₂ opens about two Si–O–Si bridges a cell, and leaves about four more oxygens on one Si, so a gain in bridges against the blank needn't mean that a layer makes any. "}, "run_times": ["melt and quench of 2 cells with the learned potential PET-MAD, 64 runs (160 atoms): 1,959 to 4,689 s each on 4 vCPUs (AMD EPYC, Intel Xeon).", "r²SCAN relaxation, 128 runs (160 atoms): 95 to 532 s each on 16 vCPUs (AMD EPYC, Intel Xeon).", "HSE06 single point, 4 runs (160 atoms): 400 to 609 s each on 16 vCPUs (AMD EPYC, Intel Xeon)."]}